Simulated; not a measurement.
{"formula": "AgSnO(AsO4)", "space_group": "C2/c", "property": "point defect", "of": {"defect": "Sb on Sn's site"}, "method": {"name": "DD-RSH-CAM supercell at one k-point, with the atoms held where r²SCAN left them after a search in PBEsol, and corrected for its size", "program": "VASP 6.6.1, with our DFT code for the band gap and the permittivities, and pydefect 0.10.1 for the correction", "known_error": "Seventeen donors' levels were 0.19 eV from measured ones on average, but the six deeper than 0.1 eV were 0.4 off and the worst 1.7."}, "notes": ["Charges from +1 to −1 were calculated, in a supercell of 80 atoms whose images lie 10.4 Å apart. There, at one mean-value k-point, away from Γ, VASP relaxed eleven defect structures with PBEsol, and then, with r²SCAN, the best at each charge that the defect held. A relaxation stops, often at its first step in the second functional, once it is predicted to gain under 4 meV more in the first or 8 meV in the second, and that gain is counted. One that runs out of steps may have up to 50 meV left. The size correction (after Kumagai and Oba) uses a static permittivity of 9.2 to 11.6 by axis.", "Only the nearest neighbours are listed, so longer bonds may be left out.", "In our tests on nine oxides of Zn, Cd or main-group metals, DD-RSH-CAM's gap was always wider than the measured one, by 0.7 eV on average. So this gap may be too wide, and levels may lie nearer one edge or both than is given.", "The remaining notes are on the crystal's structure and ground state.", "r²SCAN puts Cu's and Ag's filled d levels too high, so such a compound's gap is typically 0.8 to 1.5 eV too narrow, and can close."], "caution": "Some of these results are doubtful; see the notes after them.", "structure": {"cell": {"a": 6.998, "b": 9.05, "c": 7.32, "beta": 114.95}, "sites": [["Ag", "4e", 0, 0.3321, 0.25], ["Sn", "4a", 0, 0, 0], ["As", "4e", 0, 0.6819, 0.25], ["O", "4e", 0, 0.0788, 0.25], ["O", "8f", 0.1032, 0.2114, 0.6235], ["O", "8f", 0.1838, 0.4315, 0.9159]], "relaxed_in": "r²SCAN", "starting_structure": "a calculated one from the Alexandria database"}, "values": {"host_band_gap_eV": 3.97, "stable_charges": [1, 0], "further_charges_may_be_stable": true, "transition_levels": [{"charges": "+1/0", "above_valence_band_eV": null, "below_conduction_band_eV": null}]}, "ground_state": {"method": "r²SCAN", "program": "our DFT code", "energy_above_hull_meV_per_atom": 2, "magnetic_order": "none"}, "notes_on_the_results": {"notes": ["VASP then ran DD-RSH-CAM on three of the defect's structures and on the perfect cell, with the atoms held. Those are the states that were stable in r²SCAN or might become so, and the hybrid hasn't tested any other charge. The valence-band top is the perfect cell's highest level, moved by r²SCAN's step from its k-point to the true top, and the gap of 4.0 eV is DD-RSH-CAM's by our DFT code. These values leave out spin–orbit coupling, which narrows the ground state's gap by 0.05 eV. DD-RSH-CAM's share of exact exchange falls from 100% at short range to 26% at long range, which is the inverse of the crystal's electronic permittivity, and is half way between at 0.3 Å.", "As the Fermi level rises through the gap, the defect's charge goes from +1 to 0. (+1/0) isn't settled: at a charge of 0, not every starting structure settled in the search for a distortion that traps its electron. It isn't known whether the defect can turn negative.", "Counting from the valence-band top, the study from r²SCAN's energies, in HSE06's gap of 2.3 eV, has (+1/0) not settled.", "At a charge of +1, it has 6 O at 1.91 to 2.05 Å, where Sn had 6 O at 1.96 to 2.12 Å.", "At a charge of −1 the extra electrons spread widely from each of the search's usual starting structures that settled in PBEsol, whose conduction band lies too low. So four distorted starting structures were relaxed again at a k-point where that band lies 1.02 eV higher. The lowest structure that kept those electrons localised was relaxed in r²SCAN at the usual k-point, and kept them there too.", "These further numbers aren't settled. By DD-RSH-CAM's own states, at +1, 0 and −1, (+1/0) lies 0.09 eV inside the conduction band. The energy of so spread an electron depends on the cell. At its one k-point, the perfect crystal's lowest empty level lies 0.64 eV above the conduction-band bottom, and the electron gains up to 0.45 eV by exchange with itself."]}, "run_times": {"this_property": ["Our DFT code, r²SCAN DFPT permittivity and Born charges with their ground state (16 atoms, 120 k-points, further k-points of its own for the field's response): 76 s on 16 vCPUs (AMD EPYC).", "Our DFT code, RPA@r²SCAN dielectric matrix at one q-point with its ground state (16 atoms, 3 k-points, 877 empty bands, 150 eV screening cutoff): 27 s on 16 vCPUs (Intel Xeon).", "Our DFT code, DD-RSH-CAM single point (16 atoms, 84 k-points): 3.6 min on 16 vCPUs (Intel Xeon).", "Our DFT code, DD-RSH-CAM's screened stand-in single point with band energies (16 atoms, 84 k-points, bands at 2 k-points): 3.0 min on 16 vCPUs (Intel Xeon).", "Our DFT code, r²SCAN single point (16 atoms, 45 k-points): 6 s on 4 vCPUs (AMD EPYC).", "Our DFT code, HSE06 single point with band energies (16 atoms, 84 k-points, bands at 2 k-points): 1.9 min on 16 vCPUs (AMD EPYC).", "Our DFT code, r²SCAN single point with band energies (16 atoms, 100 k-points, bands at 4 k-points): 13 s on 4 vCPUs (AMD EPYC).", "Our DFT code, r²SCAN DFPT Γ-point phonons, permittivity and Born charges with their ground state (16 atoms, 120 k-points, further k-points of its own for the field's response): 1.8 min on 16 vCPUs (AMD EPYC).", "pydefect, finite-size charge corrections, 13 runs: 2 s each on 4 vCPUs (AMD EPYC), summing to 26 s.", "Its runs, timed or not, include those on the perfect crystal, and the semilocal search for the defect's structures."]}}